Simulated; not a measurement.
{"formula": "CuHf2S4", "space_group": "Fd-3m", "property": "plasma frequency and Fermi velocity", "method": {"name": "r²SCAN", "program": "The DFT code and BoltzTraP2 26.3.1", "known_error": "In our tests on 28 metals, its plasma frequencies missed the measured ones by 13% in the median and were mostly too high, most of all in the magnets Fe and FeSn, at 1.7 and 2.6 times the measured."}, "notes": ["BoltzTraP2 interpolated the bands from 35 irreducible k-points. The sums over the Fermi surface are at 300 K, without spin–orbit coupling. The plasma frequency is Drude's, unscreened. All electrons are taken to have one mean free path λ, which isn't calculated. Correlations that make electrons heavier are left out."], "structure": {"origin_choice": 2, "cell": {"a": 10.321}, "sites": [["Cu", "8a", 0.125, 0.125, 0.125], ["Hf", "16d", 0.5, 0.5, 0.5], ["S", "32e", 0.2522, 0.2522, 0.2522]], "relaxed_in": "r²SCAN", "starting_structure": "a calculated one from the Alexandria database"}, "values": {"plasma_frequency_eV": 3.41, "rms_fermi_velocity_1e5_m_per_s": 5.02, "resistivity_times_mean_free_path_1e-16_ohm_m2": 21.7}, "ground_state": {"method": "r²SCAN", "program": "dft", "energy_above_hull_meV_per_atom": 34, "magnetic_order": "none"}, "notes_on_the_results": {"notes": ["On their own k-mesh, these sums have 0.35 states per eV and atom at the Fermi level."]}, "run_times": {"this_property": ["r²SCAN single point with band energies, 2 runs (14 atoms, 6×6×6 k-mesh): 28 s (bands at 20 k-points) and 34 s (bands at 35 k-points) on 4 vCPUs (Intel Xeon).", "r²SCAN single point with band energies (14 atoms, 6×6×6 k-mesh, bands at 320 k-points): 39 s on 16 vCPUs (Intel Xeon).", "BoltzTraP2, band interpolation and Boltzmann transport, 2 runs (14 atoms, 4 bands): 4 s (20 irreducible k-points) and 4 s (35 irreducible k-points) on 4 vCPUs (AMD EPYC).", "Together these used 15 vCPU-minutes."]}}